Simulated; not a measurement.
{"formula": "MgAgAl", "space_group": "Amm2", "property": "orbital make-up of the electronic states", "method": {"name": "r²SCAN, with Löwdin's projections of the states", "program": "our DFT code", "known_error": "In our tests on 61 crystals, our DFT code and VASP agreed within 0.05 eV on a centre and 1 point on a share nine times in ten, but another choice of orbitals often changes a share by 10 to 60% of itself, and typically moves a centre by 0.1 eV, or by 0.3 for an early metal's d and 0.7 for a metal's p."}, "notes": ["Our DFT code projects the states on free atoms' orbitals, made orthogonal by Löwdin's method, and our own script averages over energy, so counts and shares are approximate.", "A shell's centre is the mean energy of the middle 80% of its filled states, over all its element's atoms, and its marks are the means around their 10% and 90% points. Its count includes its share of the bonds, so a formally empty shell has one too.", "Energies are from the Fermi level, and states are counted down to −12 eV, or −17 for Al 3p. A shell may have gaps between its marks, so its centre is a mean and needn't be a level. Weight in a distant band can pull a mark far out, and the centre too.", "Densities of states are of both spins, and are converged to about 5%, except beside narrow peaks and in dips. Those at the Fermi level are averaged over about 0.1 eV, so beside a steep edge they take in its tail."], "caution": "Some of these results are doubtful; see the notes after them.", "values": {"filled_shells": {"Ag 4d": {"electrons_per_atom": 9.8, "centre_eV": -5.74, "lower_mark_eV": -6.7, "upper_mark_eV": -4.5}, "Al 3p": {"electrons_per_atom": 2.9, "centre_eV": -3.52, "lower_mark_eV": -7.3, "upper_mark_eV": -0.8}}, "states_at_the_fermi_level_per_eV_per_atom": 0.25, "mean_states_per_eV_per_atom_in_ranges_from_the_fermi_level": {"−1.5 to 0 eV": 0.31, "−0.3 to 0 eV": 0.25, "0 to 0.3 eV": 0.28, "0 to 1.5 eV": 0.31}, "shares_at_the_fermi_level_percent": {"Al 3p": 40, "Ag 4d": 5, "the rest": 56}, "states_at_the_fermi_level_per_eV_per_atom_of_its_element": {"Ag 4d": 0.035, "Al 3p": 0.3}}, "structure": {"cell": {"a": 8.765, "b": 5.43, "c": 9.166}, "sites": [["Mg", "4c", 0.1839, 0, 0], ["Mg", "4c", 0.3085, 0, 0.332], ["Ag", "4c", 0.2599, 0, 0.6585], ["Ag", "4d", 0, 0.247, 0.2643], ["Al", "2a", 0, 0, 0.5089], ["Al", "2b", 0.5, 0, 0.8346], ["Al", "4e", 0.5, 0.243, 0.08]], "relaxed_in": "r²SCAN", "starting_structure": "a calculated one from the Materials Project"}, "ground_state": {"method": "r²SCAN", "program": "our DFT code", "energy_above_hull_meV_per_atom": 23, "magnetic_order": "none"}, "notes_on_the_results": {"notes": ["Within 1.5 eV of the Fermi level the density of states, per eV and atom and averaged over about 0.1 eV, is highest (0.37) at +1.20 eV. Within 1.5 eV of the Fermi level it is lowest (0.24) at +0.05 eV.", "The rest of the states lies in shells that aren't named, such as most elements' outer s, or in no orbital, as between the atoms. At the Fermi level it is so large that the named shells are a poor description. Most metals' empty p shells aren't projected on, so their neighbours' counts and shares take in part of that weight.", "The remaining notes are on the crystal's structure and ground state.", "The crystal lies 23 meV per atom above another structure of this formula, one from our own calculations in space group Cmcm."]}, "run_times": {"this_property": ["Our DFT code, r²SCAN single point with density of states (12 atoms, 256 k-points, 1,568-point k-mesh for the density of states): 33 s on 16 vCPUs (AMD EPYC)."]}}